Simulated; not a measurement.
{"formula": "LiBiO3", "space_group": "Pccn", "property": "Bader charges", "method": {"name": "r²SCAN, with Bader's analysis of the density", "program": "our DFT code", "known_error": "In our tests on over 100 crystals, our DFT code's and VASP's mean charges of an element differed by 0.01 e in the median, and by about 0.3 e at most, in perchlorates, where our DFT code's match a calculation with all the electrons."}, "notes": ["Sites are numbered by element in the order of the structure's list, and are given only where an element's atoms differ by 0.05 e or more.", "A Bader charge is not an oxidation state: in a salt it's usually smaller, and in an alloy it also counts how the atoms share the space.", "Our own script averages the atoms' charges, and gives any maximum of the density on a bond between two like atoms of a non-metal or metalloid to those atoms.", "The values leave out spin–orbit coupling."], "caution": "The crystal's structure or ground state is in some doubt; see the notes after the results.", "values": {"mean_charges_e": {"Li": 0.9, "Bi": 2.62, "O": -1.17}, "charges_of_unlike_sites_e": {"O1": -1.2, "O2": -1.15, "O3": -1.18, "O4": -1.17}, "mean_basin_volumes_Å3": {"Li": 2.9, "Bi": 12.8, "O": 14.3}}, "structure": {"cell": {"a": 4.935, "b": 8.858, "c": 10.748}, "sites": [["Li", "8e", -0.0009, 0.2113, 0.0953], ["Bi", "8e", 0.0039, 0.5859, 0.1367], ["O", "4c", 0.25, 0.25, 0.4483], ["O", "4d", 0.25, 0.75, 0.2205], ["O", "8e", 0.1917, 0.5942, 0.958], ["O", "8e", 0.2213, 0.0825, 0.1998]], "relaxed_in": "r²SCAN", "starting_structure": "a calculated one from the Materials Project"}, "ground_state": {"method": "r²SCAN", "program": "our DFT code", "energy_above_hull_meV_per_atom": 0, "magnetic_order": "none"}, "notes_on_the_results": {"notes": ["The remaining notes are on the crystal's structure and ground state.", "The ground state's band edges weren't searched for again with spin–orbit coupling, so its gap with that may be too wide.", "At its size, the gap in r²SCAN is typically 20 to 40% too narrow, by our tests, and can be under half the real one."]}, "run_times": {"this_property": ["Our DFT code, r²SCAN single point with Bader charges (40 atoms, 90 k-points): 21 s on 16 vCPUs (AMD EPYC)."]}}